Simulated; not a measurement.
{"formula": "CaMoO4", "space_group": "I4_1/a", "property": "relaxed structure and ground state", "method": {"name": "LDA", "program": "dft", "in_general": "The crystal is relaxed with density functional theory in a plane-wave PAW code, using LDA, the local density approximation, with spin. DFT starts from a learned potential's guess (PET-MAD or PET-OMat) where that lies near the starting structure, and from the starting structure too where the guess goes far. A few collinear magnetic orders are tried wherever a moment survives, and the relaxation keeps the starting symmetry unless such an order lowers it. All this is at 0 K, for perfectly ordered crystals, without zero-point energy, spin–orbit coupling, a Hubbard U or long-range dispersion forces.", "caveats": ["Its PAW files were made for PBE, and in tests two programs' LDA formation energies typically differed by 0.01 eV per atom, and by 0.02 in oxides."]}, "values": {"volume_Å3_per_atom": 12.16, "density_g_per_cm3": 4.55, "formation_energy_eV_per_atom": -2.851, "band_gap_eV": 3.35, "least_direct_gap_eV": 3.35, "magnetic_order": "none"}, "structure": {"origin_choice": 2, "cell": {"a": 5.134, "c": 11.066}, "sites": [["Ca", "4a", 0, 0.25, 0.125], ["Mo", "4b", 0, 0.25, 0.625], ["O", "16f", 0.1579, 0.0075, 0.7121]], "relaxed_in": "LDA", "starting_structure": "a measured one from the Crystallography Open Database", "before_relaxation": {"space_group": "I4_1/a", "origin_choice": 2, "cell": {"a": 5.224, "c": 11.428}, "sites": [["Ca", "4a", 0, 0.25, 0.125], ["Mo", "4b", 0, 0.25, 0.625], ["O", "16f", 0.1481, 0.0066, 0.7094]]}}, "measured": ["Measured at 298 K: a = 5.224 Å and c = 11.428 Å (Murai et al., Journal of Mineralogical and Petrological Sciences, 2023; COD 1570754). The relaxed volume is 6.5% smaller. In the measured cell, the relaxed fractional coordinates put every atom within 0.06 Å of its measured place."], "notes_on_the_results": {"notes": ["Relaxed CaMoO₄: space group I4_1/a, 12 atoms in the primitive cell, 12.16 Å³ per atom, 4.55 g/cm³", "Neighbours: Ca has 8 O (4 at 2.38 and 4 at 2.40 Å) [CaO₈ triangular dodecahedron]. Mo has 4 O at 1.77 Å [MoO₄ tetrahedron, angles 107 to 114°]. O has 1 Mo at 1.77 Å and 2 Ca at 2.38 and 2.40 Å. The shortest Ca–Mo distance is 3.63 Å, Ca–Ca 3.77 Å and Mo–Mo 3.77 Å.", "Formation energy: −2.851 eV per atom, from fcc Ca (space group Fm-3m), bcc Mo (space group Im-3m) and O₂ molecules.", "Magnetism: no moments survive from a start with parallel spins.", "Band gap (LDA): 3.35 eV, direct, at Γ."]}, "run_times": {"this_calculation": ["LDA single point, 2 runs (12 atoms): 5 s (256 k-points) and 7 s (75 k-points, spin-polarised) on 4 vCPUs (Intel Xeon).", "LDA relaxation (12 atoms, 75 k-points, 5 steps): 12 s on 4 vCPUs (Intel Xeon).", "LDA single point with band energies, 2 runs (12 atoms, 75 k-points): 3 s (bands at 3 k-points) and 7 s (bands at 80 k-points) on 4 vCPUs (Intel Xeon).", "Together these used 2.3 vCPU-minutes."]}}